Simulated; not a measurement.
{"formula": "Ag2ZnI4", "space_group": "Pmn2_1", "property": "spontaneous polarisation and its reversal", "method": {"name": "r²SCAN+rVV10, by the Berry phase along a path from a relaxed non-polar structure, at 0 K", "program": "The DFT code, with our own scripts for that structure, the path, the branch and the barrier", "known_error": "In our tests on 22 ferroelectric phases, the polarisation at 0 K was typically 28% from the one measured at finite temperature and usually too high, by half or more in all five with barriers under 5 meV per atom. At worst it was 6.6 times the measured one in SrBi₂Ta₂O₉ and 3.5 times in Sn₂P₂S₆, or 1.9 and 2.3 times other published values, which we took up only after seeing those misses. No measurement tests the barrier or the field."}, "notes": ["The polarisation is the change from the reference, a non-polar structure halfway to the reversed crystal, on the one branch that the Berry phase follows over 7 points of a path from there to the crystal, which are interpolated and not relaxed. It is the charge that this route carries, and one that moves other atoms, or turns whole molecules, can give another size or the opposite sign.", "The reference was relaxed with its symmetry held, and is given with its own axes, origin and order of sites.", "The reference is the top of the path. Another route could be easier.", "The ideal field comes from the path's steepest slope of the energy against the polarisation, with the whole crystal turning over at once. Real crystals switch at far lower fields, by moving the walls between domains, if they don't break down first.", "Of five far references that were found, DFT was given only the one that a learned potential, PET-OMat, chose after relaxing each itself. No value here is the potential's.", "References were sought only in the crystal's primitive cell. An antipolar order that needs a larger cell wasn't tried, and could lie far lower, even below the crystal.", "The values leave out spin–orbit coupling.", "The remaining notes are on the crystal's structure and ground state.", "r²SCAN+rVV10 puts Cu's and Ag's filled d levels too high, so such a compound's gap is typically 1 to 2 eV too narrow, and can close.", "With spin–orbit coupling a gap in r²SCAN+rVV10 is usually too narrow, so it needn't be nearer the real one than the gap without."], "caution": "Some of these results are doubtful; see the notes after them.", "structure": {"cell": {"a": 8.817, "b": 7.617, "c": 7.245}, "sites": [["Ag", "4b", 0.2451, 0.1829, 0], ["Zn", "2a", 0, 0.6758, 0.0072], ["I", "2a", 0, 0.3639, 0.1619], ["I", "2a", 0, 0.6407, 0.6486], ["I", "4b", 0.2525, 0.8264, 0.1117]], "relaxed_in": "r²SCAN+rVV10", "starting_structure": "a calculated one from the Materials Project"}, "values": {"spontaneous_polarisation_μC_per_cm2": 24.4, "switching_barrier_upper_bound_meV_per_atom": 64.8, "polar_well_depth_upper_bound_meV_per_atom": 64.8, "ideal_switching_field_upper_bound_MV_per_cm": 28.1, "its_components_along_the_axes_μC_per_cm2": {"c": -24.4}, "quanta_between_branches_μC_per_cm2": {"c": 23.9}, "shifts_along_the_polarisation_Å": {"Ag": 0.97, "Zn": 0.92, "I1": -0.21, "I2": -0.11, "I3": 0.16}, "reference_band_gap_eV": 2.02, "reference_energy_above_the_crystal_meV_per_atom": 64.8, "reference_structure": {"space_group": "Pmmn", "origin_choice": 2, "cell": {"a": 6.214, "b": 10.585, "c": 6.962}, "sites": [["Ag", "4e", 0.25, 0.5109, 0.1302], ["Zn", "2a", 0.25, 0.25, 0.62], ["I", "2a", 0.25, 0.25, 0.2456], ["I", "2b", 0.25, 0.75, 0.3008], ["I", "4e", 0.25, 0.0152, 0.7279]]}}, "ground_state": {"method": "r²SCAN+rVV10", "program": "dft", "energy_above_hull_meV_per_atom": 7, "magnetic_order": "none"}, "notes_on_the_results": {"notes": ["The shifts of the crystal's sites run from the reference to the crystal, and are measured from the mean of the I atoms. The largest shift in any direction is 1.06 Å, of Ag.", "The path has a gap at every point that was calculated.", "The search went on to far references, which take a large shear, or a shift of over 1.2 Å for some atom or 0.56 Å as a root mean square. Their paths' values are printed only for comparison, since a real crystal may well not switch by so long a route.", "A far one, in space group I4/mmm, lies 91.8 meV per atom above the crystal. Its unrelaxed path's barrier is 91.8 meV per atom, and it carries 24.4 μC/cm²."]}, "run_times": {"this_property": ["r²SCAN+rVV10 relaxation, 5 runs (14 atoms): from 11 s (24 k-points, 3 steps) to 24 s (24 k-points, 11 steps) on 16 vCPUs, summing to 87 s.", "r²SCAN+rVV10 single point, 2 runs: 17 s (7 atoms, 200 k-points) and 30 s (14 atoms, 90 k-points) on 4 vCPUs (Intel Xeon).", "r²SCAN+rVV10 single point with band energies, 2 runs: 8 s (7 atoms, 5×5×5 k-mesh, bands at 115 k-points) and 17 s (14 atoms, 24 k-points, bands at 58 k-points) on 16 vCPUs (AMD EPYC).", "r²SCAN+rVV10 single point with band energies, 3 runs: from 11 s (7 atoms, 5×5×5 k-mesh, bands at 29 k-points) to 28 s (14 atoms, 24 k-points, bands at 18 k-points) on 4 vCPUs, summing to 51 s.", "r²SCAN+rVV10 single point with Berry-phase polarisation, 18 runs (14 atoms): from 21 s (75 k-points) to 47 s (80 k-points) on 4 vCPUs, summing to 10 min.", "The learned potential PET-OMat, screening of polarisation-switching paths (14 atoms, 5 paths): 21 s on 4 vCPUs (Intel Xeon).", "Together these used 80 vCPU-minutes."]}}